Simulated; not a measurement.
{"formula": "NH4AgWS4", "space_group": "I-4", "property": "large polarons", "method": {"name": "r²SCAN+rVV10, by Fröhlich's model and Feynman's solution of it, from the band masses, the Born charges and the vibrations at Γ, with the response to a field in r²SCAN", "program": "dft", "known_error": "In our tests on six simple semiconductors and halides, the electrons' coupling lay within 20% of the value that follows from measurements in five (listed by Devreese, arXiv:cond-mat/0004497) and was half of it in CuCl (whose measured phonon we took from memory), and holes, edges of d or f bands and compounds of Pb, Bi or Po weren't tested."}, "notes": ["Spin–orbit coupling is left out. Where an edge is made of the levels of W, other than s levels, it can change that carrier's mass severalfold, and the other values change with the mass.", "Masses are in electron masses, at the polar phonons' energy from each band edge, and α is the Fröhlich coupling. The model leaves out short-range forces, which can trap a carrier whatever its α.", "Here k is in the reciprocal vectors of the cell that is given.", "The remaining notes are on the crystal's structure and ground state.", "r²SCAN+rVV10 puts Cu's and Ag's filled d levels too high, so such a compound's gap is typically 0.6 to 1.1 eV too narrow, and can close."], "caution": "Some of these results are doubtful; see the notes after them.", "structure": {"cell": {"a": 7.914, "c": 5.829}, "sites": [["Ag", "2a", 0, 0, 0], ["W", "2b", 0, 0, 0.5], ["N", "2c", 0, 0.5, 0.25], ["H", "8g", 0.0442, 0.4024, 0.3496], ["S", "8g", 0.1219, 0.7992, 0.7062]], "relaxed_in": "r²SCAN+rVV10", "starting_structure": "a calculated one from the Materials Project"}, "values": {"electron_frohlich_coupling": null, "electron_polaron_binding_meV": null, "electron_polaron_mass_m_e": null, "hole_frohlich_coupling": null, "hole_polaron_binding_meV": null, "hole_polaron_mass_m_e": null, "mean_longitudinal_polar_phonon_meV": null}, "ground_state": {"method": "r²SCAN+rVV10", "program": "dft", "energy_above_hull_meV_per_atom": 28, "magnetic_order": "none"}, "notes_on_the_results": {"notes": ["A vibration at Γ is imaginary, at 160i cm⁻¹, so the crystal would distort. That vibration's kinetic energy is 96% H.", "ε∞ is 5.03. What follows is for the undistorted crystal, and leaves out any vibration that stays imaginary with the long wave's own field. By the others, 1/ε∞ − 1/ε₀, as a mean over directions, is 0.0978. The longitudinal polar modes that screen most lie between 6 and 57 meV. One mean stands for them only roughly. Of all this, only ε∞ counts as a value.", "Electrons, at the zone-boundary point k = (1, 0, 0): the conductivity mass is 1.9, and α uses ⟨√m⟩² = 1.9. Summed over the polar modes, α is 4.63, and with a mean phonon of 15 meV the length √(ħ/2mω) is 11.4 Å. The polaron is bound by 75.0 meV, and its mass is 6.0. None of these numbers for the electrons counts as a value, since the crystal would distort.", "Holes, at a point near k = (0.47, 0.16, 0.51): the conductivity mass is 0.96, and α uses ⟨√m⟩² = 2.5. Summed over the polar modes, α is 4.61, and with a mean phonon of 17 meV the length √(ħ/2mω) is 9.4 Å. The polaron is bound by 85.2 meV, and its mass is 3.2. By direction and band, the masses run from about 0.70 to 55 or more, so one mass stands for them only roughly. None of these numbers for the holes counts as a value, since the crystal would distort, and since in some directions their band turns back short of the energy at which its mass is fitted, which can make the conductivity mass several times too light."]}, "run_times": {"this_property": ["r²SCAN+rVV10 finite-difference Γ-point phonons with their ground state (11 atoms, 96 k-points): 57 s on 16 vCPUs (AMD EPYC).", "r²SCAN DFPT permittivity and Born charges with their ground state (11 atoms, 96 k-points, further k-points of its own for the field's response): 11 s on 16 vCPUs (AMD EPYC).", "r²SCAN+rVV10 single point with band energies, 2 runs (11 atoms, 45 k-points): 7 s (bands at 1 k-point) and 14 s (bands at 49 k-points) on 4 vCPUs (AMD EPYC).", "r²SCAN+rVV10 single point with band energies (11 atoms, 45 k-points, bands at 393 k-points): 14 s on 16 vCPUs (AMD EPYC).", "Together these used 23 vCPU-minutes."]}}